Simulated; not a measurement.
{"formula": "SrY2Te4", "space_group": "P2/m", "property": "spin–orbit splittings at the band edges", "method": {"name": "r²SCAN with spin–orbit coupling", "program": "dft", "known_error": "In our tests on 11 semiconductors with no atom heavier than tellurium, r²SCAN's split-off energies were typically 5% under the measured ones (in Carrier and Wei, arXiv:cond-mat/0403409), while its gaps are usually too narrow, and its spin splittings have had only one test against measurement (Sakano et al., arXiv:1205.3005)."}, "notes": ["The bands, and so the gap, were made self-consistent with spin–orbit coupling, with no atom moved.", "The crystal has an inversion, which with time reversal keeps every level twofold, so no band's spins are split.", "The remaining notes are on the crystal's structure and ground state.", "Without spin–orbit coupling, a narrow gap in r²SCAN+rVV10 of a compound of Sb, Te, Hg or Tl can be too wide as well as too narrow.", "With spin–orbit coupling a gap in r²SCAN+rVV10 is usually too narrow, so it needn't be nearer the real one than the gap without."], "caution": "The crystal's structure or ground state is in some doubt; see the notes after the results.", "structure": {"cell": {"a": 7.536, "b": 4.436, "c": 7.993, "beta": 107.76}, "sites": [["Sr", "1a", 0, 0, 0], ["Y", "1f", 0, 0.5, 0.5], ["Y", "1g", 0.5, 0, 0.5], ["Te", "2m", 0.2447, 0, 0.7279], ["Te", "2n", 0.2644, 0.5, 0.2664]], "relaxed_in": "r²SCAN+rVV10", "starting_structure": "a calculated one, made by putting other elements into a structure from the Materials Project or the Crystallography Open Database and relaxing it with the learned potential PET-OMat"}, "values": {"r²SCAN_gap_without_the_coupling_eV": 1.02, "r²SCAN_gap_with_the_coupling_eV": 0.76, "valence_top_at": "Γ", "conduction_bottom_at": "Γ", "valence_split_off_energy_eV": 0.86, "valence_spin_splitting_meV": 0, "valence_spin_splitting_coefficient_α_eV_Å": 0, "conduction_spin_splitting_meV": 0, "conduction_spin_splitting_coefficient_α_eV_Å": 0}, "ground_state": {"method": "r²SCAN+rVV10", "program": "dft", "energy_above_hull_meV_per_atom": 17, "magnetic_order": "none"}, "notes_on_the_results": {"notes": ["Without the coupling, the valence edge at Γ has three levels within 296 meV. With it, the second pair of levels there lies 178 meV lower than the first, and the third 981 meV lower. That fits one threefold level which the crystal field has split, with a split-off energy of 862 meV, though the levels' orbitals weren't examined.", "Without the coupling, the conduction edge isn't a threefold level that lies clear of the other bands, so it gets no split-off energy.", "The remaining notes are on the crystal's structure and ground state.", "The crystal lies 17 meV per atom above another structure of this formula, one built by analogy with a form of BaY₂Te₄, in space group Pnma."]}, "run_times": {"this_property": ["r²SCAN single point, 2 runs (7 atoms): 7 s (36 k-points) and 7 s (144 k-points) on 4 vCPUs (AMD EPYC).", "r²SCAN single point with band energies, 2 runs (7 atoms, 36 k-points): 6 s (bands at 21 k-points) and 14 s (bands at 108 k-points) on 4 vCPUs (AMD EPYC).", "r²SCAN+SOC single point with band energies (7 atoms, 36 k-points, with a search for the band edges over many further k-points): 14 s on 16 vCPUs (AMD EPYC).", "Together these used 6.0 vCPU-minutes."]}}